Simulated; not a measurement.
{"formula": "Y2S3", "space_group": "P2_1/m", "property": "the band gap as a Kohn–Sham gap plus an explicit derivative discontinuity", "method": {"name": "the GLLB-SC potential, starting from the crystal as relaxed in r²SCAN", "program": "GPAW 26.7.0", "run_in": "GLLB-SC", "in_general": "Kuisma and colleagues' potential (2010) models exact exchange, and jumps when an electron is added. It runs self-consistently on the ground state's structure, in any antiferromagnetic order, without spin–orbit coupling. Against measured gaps (Tran and Blaha's list, 2017), at measured cells, ours err by 0.35 eV without bias for 29 common s–p semiconductors. They average 0.8 eV too high for 19 wide-gap insulators, and 0.9 too low for four copper(I) compounds. GPAW gives the levels and the discontinuity, and our own scripts find the band edges. Any check in JDFTx uses pseudopotentials from an atomic solver of our own, since it can't read GPAW's files."}, "structure": {"cell": {"a": 10.201, "b": 4.033, "c": 17.646, "beta": 98.63}, "sites": [["Y", "2e", 0.013, 0.25, 0.101], ["Y", "2e", 0.3112, 0.25, 0.4798], ["Y", "2e", 0.3126, 0.25, 0.7796], ["Y", "2e", 0.3757, 0.25, 0.0699], ["Y", "2e", 0.6702, 0.25, 0.7185], ["Y", "2e", 0.9513, 0.25, 0.3852], ["S", "2e", 0.1323, 0.25, 0.9687], ["S", "2e", 0.1816, 0.25, 0.3184], ["S", "2e", 0.2306, 0.25, 0.6273], ["S", "2e", 0.4484, 0.25, 0.9248], ["S", "2e", 0.4928, 0.25, 0.2319], ["S", "2e", 0.5491, 0.25, 0.5757], ["S", "2e", 0.7897, 0.25, 0.8687], ["S", "2e", 0.8619, 0.25, 0.2177], ["S", "2e", 0.8844, 0.25, 0.5327]], "relaxed_in": "r²SCAN", "starting_structure": "a measured one from the Crystallography Open Database"}, "values": {"band_gap_in_GLLB-SC_in_eV": 3.16, "excess_of_the_least_direct_gap_over_the_band_gap_in_GLLB-SC_in_eV": 0}, "notes_on_the_results": {"notes": ["Band gap in GLLB-SC, by GPAW, on the structure that r²SCAN gave: 3.16 eV, direct, at Γ.", "The Kohn–Sham levels lie 2.25 eV apart, and the derivative discontinuity raises the empty ones by 0.91 eV.", "Band gap in r²SCAN itself, by our DFT code in the ground state: 1.87 eV, direct, at Γ."]}, "run_times": {"this_calculation": ["GPAW, GLLB-SC ground state and band-edge search (30 atoms, 16 k-points): 44 min on 16 vCPUs (Intel Xeon)."]}}